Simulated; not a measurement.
{"formula": "Na3MnCr3S8", "space_group": "R-3m", "property": "effective masses", "method": {"name": "r²SCAN without spin–orbit coupling or phonons, as the bare bands' conductivity masses, averaged over each edge's carriers at 300 K", "program": "The DFT code and BoltzTraP2 26.3.1", "known_error": "We have no test on magnets or on bands as narrow as its holes', whose masses depend strongly on the functional, and whose real carriers often hop as small polarons."}, "notes": ["A carrier's mass is the harmonic mean over directions.", "The distance to the next band is the least at one k-point, among the states within 0.1 eV of the edge.", "A density-of-states mass is that of one band with both spins which would hold as many carriers.", "The moments are held in their order, which a real crystal may have lost at 300 K. Another order, even of nearly the same energy, can halve or double a heavy mass.", "Coordinates of k are in the reciprocal axes of the conventional cell.", "The remaining notes are on the crystal's structure and ground state.", "r²SCAN can choose the wrong magnetic order, or give one to a crystal that really has none."], "caution": "Some of these results are doubtful; see the notes after them.", "structure": {"cell": {"a": 7.044, "c": 19.684}, "sites": [["Na", "9d", 0.5, 0, 0.5], ["Mn", "3a", 0, 0, 0], ["Cr", "9e", 0.5, 0, 0], ["S", "6c", 0, 0, 0.2666], ["S", "18h", 0.1645, 0.8355, 0.0653]], "relaxed_in": "r²SCAN", "starting_structure": "a calculated one from the Alexandria database"}, "values": {"electron_mass_mₑ": 0.61, "electron_masses_by_direction_mₑ": {"in the ab plane": 0.53, "along c": 0.85}, "electron_density_of_states_mass_mₑ": 0.81, "effective_density_of_conduction_states_at_300_K_per_cm3": 1.8e+19, "conduction_bottom_at": "zone-boundary point k = (0, 0.5, 1)", "distance_to_the_next_conduction_band_of_its_spin_eV": 0.72, "distance_to_the_conduction_bottom_of_the_other_spin_eV": 0.81, "hole_mass_mₑ": 5.8, "hole_masses_by_direction_mₑ": {"in the ab plane": 4.3, "along c": 21}, "hole_density_of_states_mass_mₑ": 7.8, "effective_density_of_valence_states_at_300_K_per_cm3": 5.5e+20, "valence_top_at": "near k = (0.11, 0.03, 0)", "distance_to_the_next_valence_band_of_its_spin_eV": 0.0, "distance_to_the_valence_top_of_the_other_spin_eV": 0.09}, "ground_state": {"method": "r²SCAN", "program": "dft", "energy_above_hull_meV_per_atom": 0, "magnetic_order": "ferromagnetic", "kind_of_order_is_decided_in_this_method": false}, "notes_on_the_results": {"notes": ["HSE06 puts the valence top at Γ, so the holes' masses may differ from these.", "The remaining notes are on the crystal's structure and ground state.", "The magnetic order is undecided, since the lowest states are too close to rank with confidence.", "The gap depends on the order: in r²SCAN and on the same k-points, another state, with opposed spins and no net moment, has a gap that is 0.21 eV wider.", "Without a U, the gap in r²SCAN of a compound with moments on an open d shell can be several times too narrow."]}, "run_times": {"this_property": ["r²SCAN single point with band energies, 7 runs (15 atoms, 200 k-points, spin-polarised): from 12 s (bands at 1 k-point) to 47 s (bands at 320 k-points) on 16 vCPUs, summing to 3.5 min.", "BoltzTraP2, band interpolation and Boltzmann transport (15 atoms, 8 bands, 461 irreducible k-points): 19 s on 4 vCPUs (AMD EPYC).", "Together these used 57 vCPU-minutes."]}}